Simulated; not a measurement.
{"material": "amorphous SiO₂/largely crystalline HfO₂ with an oxide layer of Gd, at 3.6×10¹⁴ cations/cm²", "family": "thinner and thicker dipole layers between amorphous silica and largely crystalline hafnia", "design": {"dopant": "Gd", "codopant": null, "share": 50, "cations": 4}, "added_cations_1e14_per_cm2": {"Gd": 3.63}, "method": "Learned potentials made this structure. NEP89 quenched the two films, and PET-MAD relaxed them, and then, with every mass set to 25 u, melted the middle of the stack at 5000 K, held it at 3200 K for 4.5 ps, cooled it to 1400 K in 9 ps and then to 100 K, and relaxed it. r²SCAN in VASP at 420 eV (PAW, Γ point, dipole correction) then relaxed it for up to 12 steps, towards 0.12 eV/Å. Atoms tagged 0 stayed where the potentials put them, and those tagged 2 moved as one body. A threshold shift is the vacuum step of a blank, which is the same stack with a layer of HfO₂, less this stack's. The learned potential is poor for open 4f shells, so it melted Y in place of Gd, and only the DFT relaxation tells the two apart. There Gd is trivalent, with its 4f electrons held in the core, so their levels are left out of the gap. Our DFT code has no PAW file of Eu, Gd or Yb with 4f in the core, so VASP calculated these cells. The undoped ones are our DFT code's. The blank's layer has as many cations as this one. What HSE06 adds to the blank is taken from a blank with eight. No cell was tested for whether bonds still join the silica to the hafnia.", "check_against_measurements": "At this dose the method failed its check. With La, Al and Y, mean shifts from the blank were 0.165 V off, where predicting no shift gives 0.166, though the three came out in the measured order. From the stack with no layer, which wasn't the check's zero, they were 0.05 V off. The measured values were interpolated or scaled from other doses, and the other elements and quantities are unchecked at this one. Measured with Gd alone, in other stacks: about −0.35 V from a cap of unknown dose, though +0.11 V without the gate's silicon overlayer (Caraveo-Frescas et al., Applied Physics Letters, 2012).", "limits": "There is no silicon channel, gate metal or fixed charge, and the layer was put at the interface by hand. The potentials have no explicit long-range electrostatics. PET-MAD's energies favour large dipoles more than r²SCAN's do, so it probably exaggerates differences between layers. The slab's free faces can set its gap. The melt's height is fixed by an assumed volume for each oxide, which the added thickness mostly repeats.", "note": "This is one small glass. Its step scatters from glass to glass by 0.6 to 1.2 V, depending on the layer, so only the mean of many is a prediction. A state's shares are of its weight inside VASP's PAW spheres, and another division would give other shares.", "zero_of_the_shifts": "The blank only adds HfO₂ to HfO₂, which should shift nothing, yet its vacuum step lies 0.21 ± 0.05 V from that of the stack with no layer, for an unknown cause. So the zero of these shifts is unsure by about that much, and those from the blank were mostly more negative than the measured ones.", "threshold_shift_of_all_cells_V": {"mean": -0.266, "standard_error": 0.08, "cells": 127, "mean_from_the_stack_with_no_layer": -0.051}, "r2SCAN": {"vacuum_step_hafnia_less_silica_eV": -1.326, "slab_gap_eV": 4.436, "highest_filled_state_shares": {"O": 0.93, "Si": 0.0, "Hf": 0.06, "Gd": 0.01}, "lowest_empty_state_shares": {"O": 0.14, "Si": 0.0, "Hf": 0.86, "Gd": 0.0}, "threshold_shift_V": -0.549, "largest_force_left_eV_per_angstrom": 0.078, "dopants": {"Gd": {"effective_coordination_number": 4.75, "oxygen_bond_angstrom": 2.248, "share_of_its_oxygens_on_Si": 0.52, "share_of_its_oxygens_on_Hf": 0.71}}, "Si_O_Si_bridges": 39, "oxygens_on_one_Si": 18, "O_O_bonds": 0}, "structure_from_the_learned_potentials": {"cell_angstrom": [10.5, 10.5, 28.0], "elements": "O Si Si Si O O O Si O O O Si Si O Si O Si Si Si O Si O O Si O O O Si Si O O O O O Si O O Si O O Si O O O O Si O O Si O O O O Si O Si O O O Si Si O O Si O O O O O O O O Hf O O Hf O O O O Hf O O Hf Hf O Hf O O O Hf O Hf O O O O O Hf O Hf O O O Hf O O Hf O O Hf Hf O O Hf O O O O Hf Hf O O O O Hf O Hf O O Hf O O O Hf O O O Hf O Hf O O Hf Gd O O O Gd O Gd Gd O O", "tags": "1110001111100100011011100101100111000101100000110010101100000111001000012121221112122112221111122121211122121111212222112211112222121122222211211111111111", "positions_angstrom": [[9.472, 3.002, 16.575], [4.073, 4.062, 11.689], [6.411, 7.378, 9.347], [1.159, 3.825, 6.131], [6.919, 7.622, 6.147], [6.469, 1.469, 6.368], [10.424, 4.166, 10.104], [9.468, 3.463, 11.222], [9.298, 9.91, 11.906], [7.084, 0.64, 11.121], [3.305, 8.234, 10.893], [8.874, 3.632, 6.457], [10.361, 4.846, 8.632], [4.912, 0.631, 14.113], [3.841, 4.795, 5.935], [1.033, 4.197, 7.718], [7.846, 0.888, 7.046], [8.073, 1.256, 10.078], [4.263, 9.452, 10.278], [4.77, 3.497, 5.536], [9.691, 9.414, 13.393], [9.7, 0.923, 10.077], [2.067, 6.728, 16.847], [8.081, 8.376, 7.031], [1.217, 0.791, 8.368], [9.667, 5.872, 15.198], [1.856, 8.238, 7.549], [5.48, 7.448, 14.423], [0.454, 10.498, 9.512], [8.982, 2.022, 6.75], [10.392, 9.069, 9.001], [5.567, 3.417, 11.99], [5.61, 8.571, 10.063], [9.041, 4.653, 12.251], [2.26, 1.358, 7.265], [3.602, 4.779, 7.534], [3.718, 9.927, 8.759], [10.467, 0.645, 11.92], [2.317, 4.683, 5.343], [8.176, 2.873, 10.417], [5.335, 10.392, 15.464], [7.567, 8.204, 8.59], [1.594, 2.268, 6.117], [10.159, 4.002, 5.505], [4.715, 6.122, 5.613], [6.066, 3.047, 6.419], [3.144, 3.491, 12.896], [4.484, 0.205, 11.247], [0.318, 7.854, 8.024], [0.245, 6.421, 8.798], [1.203, 0.087, 10.97], [8.157, 9.908, 6.49], [4.288, 0.334, 16.67], [4.162, 3.597, 8.477], [10.231, 2.286, 12.091], [3.53, 7.131, 12.07], [7.372, 3.883, 5.895], [3.384, 2.216, 8.078], [7.768, 0.681, 8.631], [3.17, 9.232, 7.382], [5.41, 7.195, 6.623], [3.847, 3.817, 10.073], [6.966, 6.318, 10.417], [0.401, 8.926, 17.895], [5.585, 6.609, 8.138], [2.811, 0.039, 6.489], [0.238, 0.204, 13.547], [9.612, 7.793, 6.904], [8.996, 4.578, 7.779], [4.389, 8.449, 6.691], [5.712, 3.369, 7.991], [2.114, 6.616, 12.537], [4.175, 0.045, 22.229], [7.463, 7.046, 16.792], [5.648, 0.046, 20.844], [3.171, 10.48, 18.452], [2.883, 8.802, 22.601], [8.168, 7.044, 20.649], [7.171, 8.84, 18.955], [4.144, 3.317, 16.502], [0.443, 1.724, 17.286], [8.171, 3.545, 20.65], [1.553, 8.446, 18.98], [4.175, 3.546, 22.231], [6.759, 5.298, 21.135], [4.052, 8.733, 18.459], [0.587, 5.453, 16.696], [5.642, 7.046, 20.841], [0.076, 1.795, 22.652], [0.076, 8.797, 22.654], [5.785, 1.368, 12.424], [1.58, 3.671, 17.101], [8.483, 3.601, 18.381], [9.515, 1.89, 18.889], [9.583, 5.352, 18.141], [2.922, 0.046, 20.643], [5.323, 8.794, 22.657], [4.26, 5.303, 18.448], [9.427, 3.545, 22.232], [9.651, 9.043, 18.942], [1.509, 5.3, 21.13], [6.922, 1.679, 18.89], [1.459, 1.788, 15.44], [1.426, 4.766, 14.83], [1.512, 1.797, 21.128], [0.391, 7.049, 20.839], [6.896, 3.524, 17.035], [6.762, 1.796, 21.137], [6.663, 0.657, 16.169], [9.394, 0.285, 16.904], [8.629, 7.542, 15.245], [3.055, 6.975, 18.535], [5.647, 3.546, 20.844], [7.168, 5.427, 18.972], [1.512, 8.798, 21.127], [0.396, 0.047, 20.838], [0.074, 5.297, 22.654], [5.321, 5.297, 22.657], [4.947, 6.208, 15.258], [5.572, 2.004, 17.336], [9.425, 7.046, 22.231], [8.173, 0.04, 20.651], [1.762, 5.287, 19.064], [4.417, 5.694, 11.779], [4.216, 1.827, 18.77], [8.293, 0.11, 18.582], [2.92, 3.548, 20.647], [9.43, 0.043, 22.23], [8.134, 5.298, 22.605], [8.136, 1.798, 22.606], [8.406, 7.157, 18.585], [2.88, 5.302, 22.6], [1.327, 10.2, 17.369], [7.323, 1.912, 13.551], [6.761, 8.796, 21.134], [2.916, 7.055, 20.645], [0.395, 3.548, 20.839], [2.884, 1.799, 22.6], [4.172, 7.048, 22.229], [5.324, 1.796, 22.657], [2.619, 3.238, 15.019], [1.752, 1.797, 18.913], [8.134, 8.795, 22.607], [2.993, 3.635, 18.541], [6.868, 5.335, 12.196], [7.035, 6.987, 13.915], [5.629, 8.819, 15.3], [10.033, 7.847, 13.547], [8.608, 1.386, 15.08], [8.587, 9.554, 14.583], [0.346, 5.801, 13.26], [5.868, 5.425, 17.034], [10.125, 7.834, 16.903], [4.566, 7.811, 13.139]]}, "structure_after_r2SCAN": {"cell_angstrom": [10.5, 10.5, 28.0], "elements": "O Si Si Si O O O Si O O O Si Si O Si O Si Si Si O Si O O Si O O O Si Si O O O O O Si O O Si O O Si O O O O Si O O Si O O O O Si O Si O O O Si Si O O Si O O O O O O O O Hf O O Hf O O O O Hf O O Hf Hf O Hf O O O Hf O Hf O O O O O Hf O Hf O O O Hf O O Hf O O Hf Hf O O Hf O O O O Hf Hf O O O O Hf O Hf O O Hf O O O Hf O O O Hf O Hf O O Hf Gd O O O Gd O Gd Gd O O", "tags": "1110001111100100011011100101100111000101100000110010101100000111001000012121221112122112221111122121211122121111212222112211112222121122222211211111111111", "positions_angstrom": [[9.444, 3.097, 16.413], [3.954, 4.083, 11.635], [6.415, 7.368, 9.352], [1.159, 3.825, 6.131], [6.919, 7.622, 6.147], [6.469, 1.469, 6.368], [10.421, 4.154, 10.099], [9.418, 3.455, 11.175], [9.294, 9.848, 11.766], [7.117, 0.641, 11.159], [3.249, 8.242, 10.778], [8.874, 3.632, 6.457], [10.361, 4.846, 8.632], [4.972, 0.542, 14.003], [3.841, 4.795, 5.935], [1.033, 4.197, 7.718], [7.846, 0.888, 7.046], [8.066, 1.248, 10.07], [4.259, 9.443, 10.251], [4.77, 3.497, 5.536], [9.54, 9.398, 13.294], [9.704, 0.945, 10.051], [1.855, 6.73, 16.614], [8.081, 8.376, 7.031], [1.217, 0.791, 8.368], [9.528, 5.859, 15.072], [1.856, 8.238, 7.549], [5.388, 7.429, 14.253], [0.459, 10.497, 9.506], [8.982, 2.022, 6.75], [10.392, 9.069, 9.001], [5.419, 3.392, 11.927], [5.609, 8.555, 10.081], [8.972, 4.634, 12.185], [2.26, 1.358, 7.265], [3.602, 4.779, 7.534], [3.718, 9.927, 8.759], [10.41, 0.64, 11.873], [2.317, 4.683, 5.343], [8.136, 2.872, 10.356], [5.329, 10.312, 15.377], [7.567, 8.204, 8.59], [1.594, 2.268, 6.117], [10.159, 4.002, 5.505], [4.715, 6.122, 5.613], [6.066, 3.047, 6.419], [2.996, 3.517, 12.816], [4.476, 0.222, 11.192], [0.318, 7.854, 8.024], [0.245, 6.421, 8.798], [1.194, 0.112, 10.976], [8.157, 9.908, 6.49], [4.228, 0.314, 16.508], [4.162, 3.597, 8.477], [10.139, 2.275, 12.078], [3.457, 7.148, 11.963], [7.372, 3.883, 5.895], [3.384, 2.216, 8.078], [7.768, 0.681, 8.631], [3.17, 9.232, 7.382], [5.41, 7.195, 6.623], [3.753, 3.841, 10.03], [6.968, 6.295, 10.405], [0.225, 8.988, 17.681], [5.585, 6.609, 8.138], [2.811, 0.039, 6.489], [0.026, 0.229, 13.527], [9.612, 7.793, 6.904], [8.996, 4.578, 7.779], [4.389, 8.449, 6.691], [5.712, 3.369, 7.991], [2.037, 6.64, 12.41], [4.028, 0.054, 21.977], [7.321, 7.002, 16.602], [5.501, 0.055, 20.592], [3.059, 10.51, 18.246], [2.736, 8.811, 22.349], [8.021, 7.053, 20.398], [7.023, 8.848, 18.706], [4.082, 3.32, 16.304], [0.342, 1.739, 17.128], [8.024, 3.554, 20.399], [1.354, 8.416, 18.747], [4.028, 3.554, 21.98], [6.613, 5.307, 20.884], [3.859, 8.739, 18.231], [0.446, 5.378, 16.544], [5.496, 7.055, 20.59], [-0.071, 1.804, 22.4], [-0.071, 8.806, 22.402], [5.738, 1.383, 12.358], [1.534, 3.643, 16.898], [8.359, 3.623, 18.187], [9.373, 1.898, 18.664], [9.437, 5.381, 17.97], [2.775, 0.055, 20.391], [5.176, 8.803, 22.405], [4.086, 5.347, 18.217], [9.28, 3.554, 21.98], [9.49, 9.1, 18.745], [1.362, 5.309, 20.878], [6.781, 1.687, 18.699], [1.319, 1.787, 15.261], [1.274, 4.731, 14.693], [1.366, 1.806, 20.877], [0.244, 7.058, 20.587], [6.823, 3.475, 16.826], [6.616, 1.804, 20.885], [6.642, 0.575, 16.109], [9.331, 0.298, 16.712], [8.513, 7.531, 15.11], [2.852, 6.996, 18.288], [5.5, 3.555, 20.593], [7.028, 5.414, 18.756], [1.365, 8.807, 20.876], [0.25, 0.056, 20.586], [-0.073, 5.306, 22.403], [5.174, 5.306, 22.406], [4.82, 6.127, 14.971], [5.482, 1.987, 17.137], [9.278, 7.055, 21.98], [8.026, 0.048, 20.399], [1.603, 5.282, 18.813], [4.333, 5.704, 11.716], [4.101, 1.86, 18.55], [8.126, 0.113, 18.328], [2.773, 3.557, 20.396], [9.283, 0.052, 21.979], [7.987, 5.307, 22.353], [7.989, 1.807, 22.354], [8.259, 7.167, 18.368], [2.733, 5.311, 22.349], [1.225, 10.231, 17.204], [7.201, 2.115, 13.49], [6.614, 8.805, 20.883], [2.769, 7.064, 20.394], [0.248, 3.557, 20.587], [2.737, 1.808, 22.348], [4.025, 7.057, 21.978], [5.177, 1.804, 22.406], [2.486, 3.238, 14.892], [1.642, 1.814, 18.713], [7.987, 8.804, 22.356], [2.915, 3.653, 18.338], [6.797, 5.25, 12.181], [6.938, 6.986, 13.761], [5.546, 8.73, 15.232], [9.964, 7.867, 13.491], [8.634, 1.459, 14.864], [8.366, 9.537, 14.4], [0.252, 5.816, 13.126], [5.72, 5.369, 16.794], [9.916, 7.913, 16.701], [4.47, 7.888, 13.01]]}, "run_times": ["melt and quench of 2 cells with the learned potential PET-MAD, 64 runs (154 atoms): 1,945 to 4,539 s each on 4 vCPUs (AMD EPYC, Intel Xeon).", "r²SCAN relaxation in VASP, 128 runs (154 atoms): 628 to 22,147 s each on 16 vCPUs (AMD EPYC, Intel Xeon).", "HSE06 single point in VASP, 4 runs (154 atoms): 990 to 1,889 s each on 16 vCPUs (AMD EPYC)."]}